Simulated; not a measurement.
{"formula": "Ti5Rh6Zn", "space_group": "Immm", "property": "relaxed structure and formation energy", "method": {"name": "r²SCAN", "program": "dft", "known_error": "On alloys and other crystals with few anions or none in our tests, it missed measured formation enthalpies by 0.05 eV per atom and volumes by 1.5% on average. Its competing phases and elements may have used any of our builds. Put on one zero, their energies agreed within 0.13 meV per atom in nine of ten, but about one magnetic run in fifty ended in another state."}, "notes": ["A learned potential took the relaxation's first steps, and DFT finished it. No distortion of lower symmetry was looked for, except any that an order of spins or orbitals brings, so the crystal may be unstable against one.", "The hull is built from a list of measured and predicted phases of these elements, in the same method. Most of those were relaxed by a learned potential and then loosely by DFT, which in a few left the potential's cell as it was.", "In our tests the cohesive energies of 22 transition metals missed by 0.4 eV per atom on average, and a compound carries its elements' errors in proportion.", "The states at the Fermi level are averaged over about 0.1 eV.", "A label such as Ti1 counts that element's sites, in the structure's order.", "The formation energy is relative to ω-Ti (lower in r²SCAN than its usual form), fcc Rh and hcp Zn.", "Our list of phases has no other structure of this formula, so none was compared."], "structure": {"cell": {"a": 4.183, "b": 6.615, "c": 12.545}, "sites": [["Ti", "2a", 0, 0, 0], ["Ti", "4i", 0, 0, 0.3401], ["Ti", "4j", 0.5, 0, 0.168], ["Rh", "4h", 0, 0.2538, 0.5], ["Rh", "8l", 0, 0.2489, 0.1681], ["Zn", "2d", 0.5, 0, 0.5]], "relaxed_in": "r²SCAN", "before_relaxation": {"source": "a calculated one from the Alexandria database", "space_group": "Immm", "cell": {"a": 4.221, "b": 6.66, "c": 12.598}, "sites": [["Ti", "2a", 0, 0, 0], ["Ti", "4i", 0, 0, 0.3388], ["Ti", "4j", 0.5, 0, 0.1666], ["Rh", "4h", 0, 0.2524, 0.5], ["Rh", "8l", 0, 0.2498, 0.1683], ["Zn", "2d", 0.5, 0, 0.5]]}}, "values": {"formation_energy_eV_per_atom": -0.798, "energy_above_hull_meV_per_atom": 30, "cohesive_energy_eV_per_atom": 5.59, "band_gap_eV": 0.0, "states_at_fermi_level_per_eV_per_atom": 0.8, "unenhanced_sommerfeld_coefficient_mJ_per_K2_per_mol_of_atoms": 1.87, "density_g_per_cm3": 8.82, "volume_Å3_per_atom": 14.46, "magnetic_order": "none", "dimensions_of_bonding": 3, "is_polar": false, "nearest_neighbours_Å": {"Ti–Rh": 2.62, "Rh–Zn": 2.68}, "neighbours": {"Ti1": "8 Rh (4 at 2.65 and 4 at 2.68 Å) and 4 Ti at 2.97 Å", "Ti2": "8 Rh (2 at 2.62, 4 at 2.67 and 2 at 2.71 Å), 2 Zn at 2.90 Å and 4 Ti (2 at 3.01 and 2 at 3.31 Å)", "Ti3": "8 Rh (2 at 2.64 and 6 at 2.66 Å) and 6 Ti (2 at 2.97, 2 at 3.01 and 2 at 3.31 Å)", "Rh1": "6 Ti (2 at 2.62, 2 at 2.65 and 2 at 2.66 Å), 2 Zn at 2.68 Å and 4 Rh at 2.97 Å", "Rh2": "7 Ti at 2.64 to 2.71 Å, 1 Zn at 2.68 Å and 4 Rh (2 at 2.93 and 2 at 2.97 Å)", "Zn": "8 Rh at 2.68 Å and 4 Ti at 2.90 Å"}, "lowest_mixture_of_other_formulas": [{"formula": "TiRh", "space_group": "Cmcm", "share_of_atoms": 0.667, "formation_energy_eV_per_atom": -0.814, "structure_is_by_analogy": true}, {"formula": "TiRh2Zn", "space_group": "Fm-3m", "share_of_atoms": 0.333, "formation_energy_eV_per_atom": -0.856, "structure_is_from": "the Materials Project"}], "energy_above_that_mixture_meV_per_atom": 30}, "notes_on_the_results": {"notes": ["No lower state came from starting with parallel or opposed spins."]}, "run_times": {"relaxation_and_ground_state": ["The learned potential PET-MAD, first guess at the structure, which DFT may not use (12 atoms): 11 s on 4 vCPUs (AMD EPYC).", "r²SCAN single point, 17 runs (12 atoms): from 10 s (192 k-points, light settings) to 27 s (192 k-points, spin-polarised, light settings) on 4 vCPUs (AMD EPYC), summing to 6.4 min.", "r²SCAN single point, 5 runs (spin-polarised, light settings): from 11 s (12 atoms, 192 k-points) to 40 s (24 atoms, 144 k-points) on 16 vCPUs (AMD EPYC), summing to 2.0 min.", "r²SCAN relaxation, 2 runs (12 atoms): 14 s (480 k-points, 5 steps) and 20 s (243 k-points, 9 steps) on 16 vCPUs (AMD EPYC).", "r²SCAN single point with band energies (12 atoms, 240 k-points, bands at 210 k-points): 12 s on 16 vCPUs (AMD EPYC).", "Together these used 70 vCPU-minutes."]}}